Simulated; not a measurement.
{"formula": "MgIrGa", "space_group": "P-6m2", "property": "relaxed structure and formation energy", "method": {"name": "r²SCAN", "program": "our DFT code", "known_error": "On alloys and other crystals with few anions or none in our tests, it missed measured formation enthalpies by 0.05 eV per atom and volumes by 1.5% on average. Its competing phases and elements may have used any of our builds. Put on one zero, their energies agreed within 0.13 meV per atom in nine of ten, but about one magnetic run in fifty ended in another state."}, "notes": ["A learned potential took the relaxation's first steps, and DFT finished it. No distortion of lower symmetry was looked for, except any that an order of spins or orbitals brings, so the crystal may be unstable against one.", "The values with spin–orbit coupling rest on a further run, with no atom moved. All the others leave it out. In our tests on six compounds, our DFT code and VASP differed by 0.01 eV per atom on average in the coupling's effect on the formation energy.", "In our tests the cohesive energies of 22 transition metals missed by 0.4 eV per atom on average, and a compound carries its elements' errors in proportion.", "The states at the Fermi level are averaged over about 0.1 eV.", "The formation energy is relative to hcp Mg, fcc Ir and α-Ga."], "structure": {"cell": {"a": 4.26, "c": 3.027}, "sites": [["Mg", "1a", 0, 0, 0], ["Ir", "1d", "1/3", "2/3", 0.5], ["Ga", "1f", "2/3", "1/3", 0.5]], "relaxed_in": "r²SCAN", "before_relaxation": {"source": "a calculated one from the Alexandria database", "space_group": "P-6m2", "cell": {"a": 4.306, "c": 3.04}, "sites": [["Mg", "1a", 0, 0, 0], ["Ir", "1d", "1/3", "2/3", 0.5], ["Ga", "1f", "2/3", "1/3", 0.5]]}}, "values": {"formation_energy_eV_per_atom": -0.486, "energy_above_hull_meV_per_atom": 49, "cohesive_energy_eV_per_atom": 4.38, "band_gap_eV": 0.0, "states_at_fermi_level_per_eV_per_atom": 0.29, "unenhanced_sommerfeld_coefficient_mJ_per_K2_per_mol_of_atoms": 0.68, "density_g_per_cm3": 9.99, "volume_Å3_per_atom": 15.85, "magnetic_order": "none", "formation_energy_with_spin_orbit_eV_per_atom": -0.469, "band_gap_with_spin_orbit_eV": 0.0, "states_at_fermi_level_with_spin_orbit_per_eV_per_atom": 0.3, "dimensions_of_bonding": 3, "is_polar": false, "nearest_neighbours_Å": {"Ir–Ga": 2.46, "Mg–Ir": 2.89}, "neighbours": {"Mg": "6 Ir at 2.89 Å, 6 Ga at 2.89 Å and 2 Mg at 3.03 Å", "Ir": "3 Ga at 2.46 Å, 6 Mg at 2.89 Å and 2 Ir at 3.03 Å", "Ga": "3 Ir at 2.46 Å, 6 Mg at 2.89 Å and 2 Ga at 3.03 Å"}, "lowest_mixture_of_other_formulas": [{"formula": "Mg2Ir2Ga", "space_group": "P4/mbm", "share_of_atoms": 0.556, "formation_energy_eV_per_atom": -0.523, "structure_is_from": "OQMD"}, {"formula": "MgIrGa2", "space_group": "P2_1/c", "share_of_atoms": 0.444, "formation_energy_eV_per_atom": -0.549, "structure_is_by_analogy": true}], "energy_above_that_mixture_meV_per_atom": 49}, "notes_on_the_results": {"notes": ["The hull is built from a list of measured and predicted phases of these elements, in the same method. Most of those were relaxed by a learned potential and then loosely by DFT, which in a few left the potential's cell as it was. Where a further search of such a phase's structure and magnetic order ended lower and lowers the hull, that result counts.", "Another structure of this formula, one from Alexandria in space group I2_12_12_1, lies 18 meV per atom below the crystal. That structure has a formation energy of −0.504 eV per atom and 16.0 Å³ per atom, and is listed with 6 atoms in its primitive cell. On its own mesh of k-points, that structure's gap is zero in r²SCAN.", "No lower state came from starting with parallel spins."]}, "run_times": {"relaxation_and_ground_state": ["The learned potential PET-MAD, first guess at the structure, which DFT may not use (3 atoms): 13 s on 4 vCPUs (Intel Xeon).", "Our DFT code, r²SCAN single point, 4 runs (3 atoms): from 5 s (768 k-points, light settings) to 18 s (216 k-points, spin-polarised) on 4 vCPUs (Intel Xeon), summing to 39 s.", "Our DFT code, r²SCAN relaxation (3 atoms, 972 k-points, 5 steps): 12 s on 4 vCPUs (Intel Xeon).", "Our DFT code, r²SCAN relaxation (3 atoms, 5,632 k-points, 4 steps): 5 s on 16 vCPUs (AMD EPYC).", "Our DFT code, r²SCAN single point with band energies (3 atoms, 1,053 k-points, bands at 368 k-points): 11 s on 4 vCPUs (Intel Xeon).", "Our DFT code, r²SCAN single point with density of states (3 atoms, 3,724 k-points): 24 s on 4 vCPUs (Intel Xeon).", "Our DFT code, r²SCAN+SOC single point with density of states (3 atoms, 3,724 k-points): 10 s on 16 vCPUs (AMD EPYC).", "Together these used 11 vCPU-minutes."]}}